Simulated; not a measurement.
{"material": "amorphous Ga₇₀Si₃₀ oxide", "nominal_atomic_percent": {"Ga": 26.42, "O": 62.26, "Si": 11.32}, "how_its_cells_were_made": "The learned potential PET-MAD-S 1.6 cooled 6 melts of about 98 atoms (starting temperature 3700 to 4200 K) at 80 to 92 K/ps, with its pressure corrected to DFT's, to 45% of their starting temperature, and then to 300 K in a few ps. VASP, in r²SCAN+rVV10 without spin, then relaxed each glass's atoms and volume at 0 K. Springs kept the hot anions from pairing. So fast a quench leaves more disorder than a real glass has, and the composition may really crystallise or unmix.", "cell": "Number 6 of 6. One cell's values scatter about the glass's.", "atoms_in_the_cell": {"Ga": 26, "O": 61, "Si": 11}, "structure": {"method": "A learned potential's quench, last relaxed in r²SCAN+rVV10 by our DFT code.", "cubic_cell_side_angstrom": 10.6, "positions_angstrom": {"Ga": [[4.37, 2.08, 2.81], [2.43, 10.47, 1.31], [3.04, 9.5, 7.8], [7.87, 8.57, 1.74], [5.82, 3.52, 0.87], [10.13, 0.36, 0.64], [6.56, 2.59, 8.33], [8.75, 7.32, 4.34], [4.45, 6.26, 5.91], [2.54, 4.17, 1.82], [5.59, 5.83, 8.74], [4.71, 9.51, 2.76], [9.2, 10.24, 5.88], [8.79, 2.54, 6.0], [3.47, 4.14, 7.87], [5.57, 3.48, 5.69], [4.84, 8.97, 10.41], [6.99, 0.58, 0.58], [6.2, 0.82, 5.33], [9.61, 1.17, 8.45], [0.03, 8.92, 8.41], [1.74, 6.64, 7.31], [8.11, 4.06, 3.62], [0.06, 4.04, 8.29], [1.19, 0.42, 6.05], [6.37, 8.68, 5.5]], "O": [[9.48, 7.69, 8.99], [5.82, 7.27, 6.39], [1.26, 4.55, 4.92], [7.1, 3.39, 10.1], [7.09, 7.19, 3.38], [5.25, 5.38, 4.47], [5.57, 4.14, 7.8], [5.96, 9.93, 4.17], [9.0, 1.71, 10.27], [3.63, 3.97, 5.97], [10.56, 10.44, 4.34], [1.65, 4.92, 8.0], [2.75, 6.98, 5.7], [6.72, 4.63, 2.5], [6.08, 9.48, 1.29], [4.03, 3.14, 1.31], [8.44, 10.34, 7.8], [1.38, 8.32, 3.85], [6.95, 8.8, 9.26], [6.12, 10.0, 6.83], [5.39, 2.19, 4.29], [5.03, 6.55, 1.99], [2.24, 0.94, 10.51], [2.79, 5.73, 0.94], [7.31, 6.24, 8.76], [7.42, 3.74, 5.29], [3.3, 2.7, 8.9], [0.17, 6.58, 6.28], [3.94, 5.98, 7.75], [9.6, 3.01, 3.8], [6.53, 0.76, 9.32], [0.14, 9.47, 6.68], [6.17, 1.83, 1.6], [9.6, 4.39, 9.68], [4.03, 8.23, 3.92], [8.26, 8.6, 5.51], [5.74, 1.94, 6.76], [8.9, 3.52, 1.48], [0.77, 4.13, 2.03], [9.33, 5.59, 4.36], [4.65, 7.2, 10.03], [3.05, 3.42, 3.49], [8.48, 10.25, 1.18], [8.04, 0.97, 5.22], [2.12, 0.51, 7.84], [3.54, 0.44, 2.73], [5.13, 4.94, 10.45], [3.58, 9.04, 1.17], [2.01, 1.92, 5.38], [2.74, 9.6, 5.87], [10.52, 10.4, 9.51], [1.81, 8.16, 8.34], [0.74, 9.74, 1.74], [0.2, 1.6, 1.8], [10.19, 1.32, 6.58], [9.9, 4.09, 6.55], [4.44, 9.77, 8.86], [8.33, 2.51, 7.85], [9.46, 8.37, 2.96], [7.92, 7.27, 0.54], [0.64, 2.35, 8.82]], "Si": [[10.5, 5.2, 5.51], [2.7, 8.36, 4.79], [5.99, 5.97, 3.13], [2.39, 3.39, 4.97], [10.28, 3.01, 2.3], [0.23, 9.3, 3.24], [7.99, 7.47, 9.52], [2.11, 1.62, 9.06], [6.89, 10.1, 8.26], [4.29, 6.14, 0.6], [8.71, 3.32, 10.46]]}}, "density": {"method": "The volume that VASP's r²SCAN+rVV10 gave after the learned potential's quench.", "known_error": "It was 4% from the measured density (root mean square) in 45 oxide glasses and dense films.", "g_per_cm3": 4.32}, "thermal_conductivity": {"method": "Calculated by the harmonic theory of Allen and Feldman, in r²SCAN+rVV10 without spin, by our plane-wave PAW DFT code. That relaxed the cell's atoms again at its volume, to 0.003 eV/Å, and found its force constants by perturbation theory, at 500 eV and Γ. They were interpolated to 4×4×4 wavevectors, with the long-ranged forces of the Born charges. A mode's diffusivity sums its couplings to the others by the heat flux, and we gave that sum's delta function a Gaussian's standard deviation of 1.3 meV, which is four spacings of the lower half of the modes. The modes have Bose–Einstein statistics, and the structure is frozen at every temperature. Anharmonicity, the long free paths of sound waves, any electrons' heat and a film's interfaces are left out.", "known_error": "It usually reads low, and it failed its check on films. For about 55 bulk oxide glasses at room temperature, it gave a median 0.8 of the measured value, and 0.65 to 1.1 for eight in ten. About a quarter of those were measured as diffusivities, which we multiplied by our own heat capacities. For 19 oxide and nitride films the median was 0.8 too, but that range was 0.5 to 1.6, and it predicted the changes between one laboratory's films no better than assuming none. In–Zn and In–Ga–Zn oxides read 0.45 to 0.75, and no oxide of Hf or Zr could be checked. Other temperatures are nearly unchecked, and the cold values can be much lower still, as Si₃N₄'s was at 100 K.", "at_300_k_w_per_m_k": 0.725, "along_x_y_and_z_at_300_k_w_per_m_k": [0.779, 0.697, 0.699], "by_temperature_w_per_m_k": {"100 K": 0.394, "150 K": 0.527, "200 K": 0.616, "250 K": 0.679, "300 K": 0.725, "400 K": 0.784, "500 K": 0.819, "600 K": 0.84}}, "dielectric_response": {"method": "Perturbation theory in r²SCAN+rVV10 by our DFT code, on a shifted 2×2×2 mesh, with the ions' part from the harmonic modes at Γ. One soft mode can dominate that part in a cell.", "known_error": "These weren't themselves checked against measurements. In 356 oxide cells both constants were a median 2% above those of a method in VASP, whose static constant erred by about 25% against measured oxides. That one was 1.6 to 1.8 times too high for five of nine films with much La or Zr, and only 0.4 to 0.6 of the four highest measured constants, those of Nb₂O₅, SrTa₂O₆, LaLuO₃ and a bismuth borate.", "electronic_dielectric_constant": 3.09, "static_dielectric_constant": 10.4, "mean_born_charges_e": {"Ga": 2.95, "O": -1.85, "Si": 3.31}}, "run_times": ["r²SCAN+rVV10 relaxation, perturbation theory with a field and Allen–Feldman sums in our DFT code (98 atoms): 406 s on 16 vCPUs (AMD EPYC)."]}